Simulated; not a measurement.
{"formula": "Y2CoPtO6", "space_group": "P2_1/c", "property": "magnetic ground state among collinear orders", "method": {"name": "r²SCAN+U (U = 2.3 eV on Co)", "program": "dft", "known_error": "On oxides and halides with a U in our tests, it told rightly whether a magnet has a net moment or is an antiferromagnet in 158 of 184, missed measured ordered moments by 0.3 μB on average, and gave an order to 10 of 11 that really have none. Its competing phases and elements may have used one too. Put on one zero, their energies agreed within 0.13 meV per atom in nine of ten, but about one magnetic run in fifty ended in another state."}, "notes": ["The moments are spins alone, and a site's is that within a sphere whose radius is about 0.4 of its atom's shortest bond.", "A label such as O1 counts that element's sites, in the structure's order.", "The values with spin–orbit coupling rest on a further run, with no atom moved and the spins started along c. All the others leave it out.", "In our tests on oxides, the gap in r²SCAN with a U missed measured ones by 0.5 eV on average, and was about as often too wide as too narrow."], "caution": "Some of these results are doubtful; see the notes after them.", "values": {"magnetic_order": "ferromagnetic", "kind_of_order_is_decided_in_this_method": true, "net_moment_μB_per_formula_unit": 3.0, "magnetisation_T": 0.3, "site_moments_μB": {"Co": 2.56, "Pt": 0.04, "O1": 0.03, "O2": 0.04, "O3": 0.04}, "with_spin_orbit": {"sizes_of_spin_moments_μB": {"Co": 2.56}, "net_spin_moment_μB_per_formula_unit": 2.99}, "without_it_on_the_same_k_points": {"sizes_of_spin_moments_μB": {"Co": 2.56}, "net_spin_moment_μB_per_formula_unit": 3.0}, "list_of_orders": [{"order": "parallel spins", "energy_meV_per_magnetic_atom": 0}, {"order": "spins opposed in all of the Co–Co pairs at 5.29 Å, half at 5.45 Å and all at 5.74 Å", "energy_meV_per_magnetic_atom": 1.0}, {"order": "spins opposed in none of the Co–Co pairs at 5.29 Å, 1/4 at 5.45 Å and half at 5.74 Å", "energy_meV_per_magnetic_atom": 1.1}, {"order": "spins opposed in all of the Co–Co pairs at 5.29 Å, half at 5.45 Å and none at 5.74 Å", "energy_meV_per_magnetic_atom": 1.2}]}, "structure": {"cell": {"a": 5.288, "b": 5.739, "c": 9.284, "beta": 124.87}, "sites": [["Y", "4e", 0.2258, 0.0764, 0.7503], ["Co", "2a", 0, 0, 0], ["Pt", "2d", 0.5, 0, 0.5], ["O", "4e", 0.1267, 0.1884, 0.4406], ["O", "4e", 0.259, 0.6968, 0.4383], ["O", "4e", 0.3762, 0.0493, 0.2518]], "relaxed_in": "r²SCAN+U (U = 2.3 eV on Co)", "starting_structure": "a guess, made by putting other elements into a known structure and scaling its cell"}, "ground_state": {"method": "r²SCAN+U", "program": "dft", "energy_above_hull_meV_per_atom": 28}, "notes_on_the_results": {"notes": ["By their coarse meshes of k-points, the list's energies can be several meV off.", "This is the lowest state found from ten collinear starts. The list's distances and energies, per Co, are from rougher runs with fewer k-points, on the structure relaxed from parallel spins. With the full k-points, and relaxed only where that promised a gain, the best other state lies 1.0 meV per Co higher. The list leaves out further states, from +1.9 up.", "The electrons with a U may settle in several states, and this is the lowest that a search found in this cell."]}}